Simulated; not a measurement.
{"formula": "Co2GeS4", "space_group": "Fd-3m", "property": "relaxed structure and formation energy", "method": {"name": "r²SCAN", "program": "dft", "known_error": "On magnetic metals in our tests, it missed measured formation enthalpies by 0.08 eV per atom and volumes by 2% on average. Its competing phases and elements may have used any of our builds. Put on one zero, their energies agreed within 0.13 meV per atom in nine of ten, but about one magnetic run in fifty ended in another state."}, "notes": ["A learned potential took the relaxation's first steps, and DFT finished it. No distortion of lower symmetry was looked for, except any that an order of spins or orbitals brings, so the crystal may be unstable against one.", "The hull is built from a list of measured and predicted phases of these elements, in the same method. Most of those were relaxed by a learned potential and then loosely by DFT, which in a few left the potential's cell as it was.", "In our tests the cohesive energies of 22 transition metals missed by 0.4 eV per atom on average, and a compound carries its elements' errors in proportion.", "The states at the Fermi level are averaged over about 0.1 eV.", "Our list of phases has no other structure of this formula, so none was compared.", "Without a U, r²SCAN can turn an insulating sulfide or selenide with moments into a metal, as r²SCAN did GaV₄S₈ in our tests, though most such metals had no gap in HSE06 either.", "r²SCAN can give a metal moments that are too large, or that the real one lacks, and can choose the wrong order."], "structure": {"origin_choice": 2, "cell": {"a": 9.719}, "sites": [["Co", "16c", 0, 0, 0], ["Ge", "8b", 0.375, 0.375, 0.375], ["S", "32e", 0.2366, 0.2366, 0.2366]], "relaxed_in": "r²SCAN", "before_relaxation": {"source": "a calculated one from the Open Quantum Materials Database", "space_group": "Fd-3m", "origin_choice": 2, "cell": {"a": 9.747}, "sites": [["Co", "16c", 0, 0, 0], ["Ge", "8b", 0.375, 0.375, 0.375], ["S", "32e", 0.2326, 0.2326, 0.2326]]}}, "values": {"formation_energy_eV_per_atom": -0.392, "energy_above_hull_meV_per_atom": 93, "cohesive_energy_eV_per_atom": 3.98, "band_gap_eV": 0.0, "states_at_fermi_level_per_eV_per_atom": 0.37, "unenhanced_sommerfeld_coefficient_mJ_per_K2_per_mol_of_atoms": 0.87, "density_g_per_cm3": 4.61, "volume_Å3_per_atom": 16.39, "magnetic_order": "ferromagnetic", "kind_of_order_is_decided_in_this_method": true, "net_moment_μB_per_formula_unit": 1.87, "dimensions_of_bonding": 3, "is_polar": false, "nearest_neighbours_Å": {"Co–S": 2.31, "Ge–S": 2.33}, "neighbours": {"Co": "6 S at 2.31 Å [CoS₆ octahedron, angles 83 to 97°]", "Ge": "4 S at 2.33 Å [GeS₄ tetrahedron]", "S": "3 Co at 2.31 Å and 1 Ge at 2.33 Å"}, "shortest_distances_of_other_pairs_Å": {"Co–Co": 3.44}, "lowest_mixture_of_other_formulas": [{"formula": "Co3S4", "space_group": "Fd-3m", "share_of_atoms": 0.588, "formation_energy_eV_per_atom": -0.541, "structure_is_from": "the Materials Project"}, {"formula": "GeS2", "space_group": "P2_1/c", "share_of_atoms": 0.277, "formation_energy_eV_per_atom": -0.402, "structure_is_from": "the Materials Project"}, {"formula": "Co2Ge3S3", "space_group": "R-3", "share_of_atoms": 0.135, "formation_energy_eV_per_atom": -0.415, "structure_is_from": "the Materials Project"}], "energy_above_that_mixture_meV_per_atom": 93}, "notes_on_the_results": {"notes": ["Through its 6 S, Co shares edges with 6 Co, and corners with 6 Ge. Through its 4 S, Ge shares corners with 12 Co.", "The formation energy is relative to ferromagnetic fcc Co (lower in r²SCAN than its usual form), diamond Ge and orthorhombic S₈."]}, "run_times": {"relaxation_and_ground_state": ["The learned potential PET-OMat, first guess at the structure, which DFT may not use (14 atoms): 15 s on 4 vCPUs (AMD EPYC).", "r²SCAN single point, 9 runs (14 atoms): from 9 s (5×5×5 k-mesh, light settings) to 26 s (5×5×5 k-mesh, spin-polarised, light settings) on 4 vCPUs (AMD EPYC), summing to 2.4 min.", "r²SCAN single point, 6 runs (spin-polarised): from 16 s to 19 s (both of those: 28 atoms, 108 k-points, light settings) on 16 vCPUs (AMD EPYC), summing to 1.8 min.", "r²SCAN relaxation, 4 runs: from 7 s (14 atoms, 6×6×6 k-mesh, 5 steps) to 40 s (28 atoms, 72 k-points, spin-polarised, 7 steps) on 16 vCPUs (AMD EPYC), summing to 79 s.", "r²SCAN single point with band energies (14 atoms, 7×7×7 k-mesh, bands at 45 k-points, spin-polarised): 11 s on 16 vCPUs (AMD EPYC).", "Together these used 63 vCPU-minutes."]}}